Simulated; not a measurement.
{"formula": "LiZnPO4·H2O", "space_group": "Pna2_1", "property": "Seebeck coefficient against doping and temperature", "of": {"carriers": "electrons"}, "method": {"name": "Boltzmann equation at a constant relaxation time, on HSE06's bands with spin–orbit coupling, as our own script fitted them to its levels and r²SCAN's", "program": "The DFT code and BoltzTraP2 26.3.1", "known_error": "In our only tests with gaps over 1 eV in r²SCAN, on three oxides and TiCoSb, whose gaps reach 2.2 eV, it fell short of all 14 measured coefficients, typically by a third. Our checks add no k-points between the lines that a note describes, so a value can occasionally be off by several times what they show, above all where many bands cross near an edge, as in a supercell."}, "notes": ["Each mass is that of one parabolic band with as many electrons and the same conductivity or Seebeck coefficient.", "The values without an axis are for grains of all orientations side by side.", "While one sign of carrier conducts, the coefficient depends on how the relaxation time changes with energy, and not on its length. The second set of values has scattering in proportion to the density of states, which in doped crystals missed measurements by more, nearly always falling short, and sometimes had the wrong sign.", "The highest power factor is sought among the dopings of 10¹⁷ to 10²¹ per cm³ that give the coefficient the carriers' own sign, and leave the Fermi level within 0.5 eV of the gap.", "Doping only moves the Fermi level in the static crystal's bands, which is crude at 10²¹ per cm³. Phonon drag and polarons are left out, and whether the crystal can be so doped or so heated isn't calculated.", "The remaining notes are on the crystal's structure and ground state.", "The gap in r²SCAN is typically 20 to 30% too narrow, by our tests."], "structure": {"cell": {"a": 10.789, "b": 7.946, "c": 4.978}, "sites": [["Li", "4a", 0.1906, 0.1881, 0], ["Zn", "4a", 0.1237, 0.3786, 0.4998], ["H", "4a", -0.0168, 1.0039, 0.6118], ["H", "4a", 0.025, 0.8228, 0.5804], ["P", "4a", 0.1636, 0.5942, 0.9964], ["O", "4a", 0.0221, 0.0904, 0.9874], ["O", "4a", 0.0436, 0.6866, 0.9199], ["O", "4a", 0.1613, 0.4142, 0.8773], ["O", "4a", 0.1788, 0.5794, 0.3039], ["O", "4a", 0.2263, 0.1917, 0.3777]], "relaxed_in": "r²SCAN", "starting_structure": "a calculated one from the Materials Project"}, "values": {"net_doping_per_cm3": [1e+18, 1e+19, 1e+20, 1e+21], "seebeck_coefficient_microvolt_per_K": {"300 K": [-412, -220, -72, null], "600 K": [-502, -306, -130, null], "900 K": [-556, -358, -173, null]}, "seebeck_coefficient_with_scattering_by_density_of_states_microvolt_per_K": {"300 K": [-368, -180, -48, null], "600 K": [-456, -261, -94, null], "900 K": [-507, -311, -131, null]}, "seebeck_coefficient_by_axis_microvolt_per_K": {"a": {"300 K": [null, null, -72, null], "600 K": [-502, -306, -130, null], "900 K": [-555, -358, -173, null]}, "b": {"300 K": [-412, -221, -73, null], "600 K": [-502, -306, -130, null], "900 K": [-555, -358, -173, null]}, "c": {"300 K": [-412, -220, -72, null], "600 K": [-502, -306, -130, null], "900 K": [-556, -359, -174, null]}}, "conductivity_over_relaxation_time_1e18_per_ohm_m_s": {"300 K": [0.052, 0.52, 5.1, null], "600 K": [0.051, 0.51, 5.0, null], "900 K": [0.05, 0.5, 4.9, null]}, "conductivity_over_relaxation_time_by_axis_1e18_per_ohm_m_s": {"a": {"300 K": [null, null, 5.1, null], "600 K": [0.052, 0.52, 5.0, null], "900 K": [0.051, 0.5, 4.9, null]}, "b": {"300 K": [0.05, 0.5, 4.8, null], "600 K": [0.049, 0.49, 4.7, null], "900 K": [0.048, 0.47, 4.6, null]}, "c": {"300 K": [0.054, 0.54, 5.3, null], "600 K": [0.053, 0.53, 5.2, null], "900 K": [0.052, 0.52, 5.1, null]}}, "fermi_level_above_the_conduction_band_bottom_eV": {"300 K": [-0.06, 0.01, 0.14, null], "600 K": [-0.17, -0.05, 0.12, null], "900 K": [-0.31, -0.12, 0.1, null]}, "conductivity_mass_in_electron_masses": {"300 K": [0.54, 0.54, 0.56, null], "600 K": [0.55, 0.55, 0.56, null], "900 K": [0.56, 0.56, 0.58, null]}, "seebeck_mass_in_electron_masses": {"300 K": [0.53, 0.53, 0.54, null], "600 K": [0.53, 0.54, 0.54, null], "900 K": [0.54, 0.54, 0.54, null]}, "highest_power_factor_over_relaxation_time_1e10_W_per_m_K2_s": {"300 K": 3.0, "600 K": 8.4, "900 K": 15}, "doping_at_that_power_factor_per_cm3": {"300 K": 3e+19, "600 K": 1e+20, "900 K": 2e+20}, "seebeck_coefficient_at_that_power_factor_microvolt_per_K": {"300 K": -131, "600 K": -133, "900 K": -134}, "gap_of_these_bands_eV": 6.21}, "ground_state": {"method": "r²SCAN", "program": "dft", "energy_above_hull_meV_per_atom": 11, "magnetic_order": "none"}, "notes_on_the_results": {"notes": ["The bands are r²SCAN's, corrected by a fit to HSE06's own levels at 38 k-points. Near the edges the fit misses a point that is left out of it by about 3 meV, on average.", "The bands have a gap of 6.21 eV, against a gap of 4.89 eV in r²SCAN with spin–orbit coupling.", "Within 0.3 eV of their bottom, the conduction bands have minima at Γ (one valley).", "The sums count the calculated bands' states within 1.2 eV of the band edges, with BoltzTraP2's limit on the Fermi function's argument (fd._FD_XMAX) set to 60. For the second set, our script finds the mean squared velocity at each energy in bins of 0.005 meV, on up to eight randomly shifted k-meshes.", "BoltzTraP2 interpolated the bands from 219 k-points that symmetry leaves distinct, and misses further points near the edges by about 1 meV. The crystal's lattice planes lie up to 10.8 Å apart, so each k-point near a band edge was put on a line of 12 across the zone, at right angles to those planes. As a check, the sums were repeated with lines of half as many, and with a Fourier series that is smoother from one line to the next, each time with other random shifts. That changes the given tables of Seebeck coefficients and conductivities by 5% or less, with a coefficient's size taken as at least 86 μV/K and at most 500. Any that it changes by over 5%, or doesn't give, is null, as is an axis's coefficient wherever its conductivity is. So is any mass or power factor that rests on one, or itself changes by over 10%, or whose best doping isn't settled.", "A Seebeck coefficient is also null where the Fermi level would lie over 0.5 eV beyond the gap, which wasn't calculated.", "The remaining notes are on the crystal's structure and ground state.", "Another structure of this formula, a measured one (COD 7028168) in space group Pca2_1, lies 5 meV per atom below the crystal."]}, "run_times": {"this_property": ["r²SCAN+SOC single point with band energies, 5 runs (40 atoms, 45 k-points): from 36 s (bands at 2 k-points) to 3.2 min (bands at 72 k-points) on 16 vCPUs (Intel Xeon), summing to 7.0 min.", "Gaussian-process model of a hybrid's correction to the bands, 3 runs: 2 s each on 4 vCPUs (Intel Xeon), summing to 6 s.", "HSE06+SOC single point with band energies, 5 runs (40 atoms, 18 k-points, bands at 6 k-points, light settings): 3.2 to 6.0 min each on 32 vCPUs (Intel Xeon), summing to 21 min.", "r²SCAN+SOC single point with band energies, 2 runs (40 atoms, 45 k-points, bands at 67 k-points): 3.5 to 5.0 min each on 16 vCPUs (Intel Xeon).", "BoltzTraP2, band interpolation and Boltzmann transport, 3 runs (40 atoms, 32 bands): from 25 s (219 irreducible k-points) to 31 s (154 irreducible k-points) on 4 vCPUs (AMD EPYC), summing to 85 s.", "BoltzTraP2, band interpolation and search for valleys (40 atoms, 32 bands, 91 irreducible k-points): 3 s on 4 vCPUs (AMD EPYC).", "Together these used 15 vCPU-hours."]}}